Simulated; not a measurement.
{"formula": "PtGaTaO6", "space_group": "P4_2nm", "property": "electric field gradients and quadrupole couplings", "method": {"name": "r²SCAN", "program": "dft", "known_error": "In our tests on 74 crystals, 83 quadrupole couplings of various elements lay typically 10% from the measured ones, and within 25% four times in five, though small ones can be far off."}, "notes": ["The gradients are for atoms at rest. Vzz is the tensor's principal value of largest size. A coupling is the size of eQVzz/h, for the isotope's tabulated quadrupole moment Q (Stone, IAEA, INDC(NDS)-0833, 2021). A site's number counts its element's sites in the structure's order.", "Spin–orbit coupling is left out, which can move the gradients at and beside Pt and Ta. In our tests it moved some heavy elements' by next to nothing, and Bi's in Bi₂Se₃ by over half.", "The remaining notes are on the crystal's structure and ground state.", "In our tests on compounds of Rh, Ir, Pd, Pt or Au with oxygen or a halogen, the gap in r²SCAN was typically 30 to 50% narrower than HSE06's, which may itself be too wide."], "caution": "Some of these results are doubtful; see the notes after them.", "values": {"sites": {"Pt": {"Vzz_1e21_V_per_m2": null}, "Ga": {"Vzz_1e21_V_per_m2": 1.96, "asymmetry": 0.65, "Vzz_axis": "at right angles to c", "isotope": "69Ga", "quadrupole_coupling_size_MHz": 8.1, "highest_NQR_line_MHz": 4.33}, "Ta": {"Vzz_1e21_V_per_m2": -14.4, "asymmetry": 0.71, "isotope": "181Ta", "quadrupole_coupling_size_MHz": 1107, "highest_NQR_line_MHz": 225}, "O1": {"Vzz_1e21_V_per_m2": 10.8, "asymmetry": 0.92, "isotope": "17O", "quadrupole_coupling_size_MHz": 6.68, "highest_NQR_line_MHz": 1.79}, "O2": {"Vzz_1e21_V_per_m2": 10.9, "asymmetry": 0.62, "isotope": "17O", "quadrupole_coupling_size_MHz": 6.78, "highest_NQR_line_MHz": 1.91}, "O3": {"Vzz_1e21_V_per_m2": 11.2, "asymmetry": 0.62, "isotope": "17O", "quadrupole_coupling_size_MHz": 6.94, "highest_NQR_line_MHz": 1.96}}}, "structure": {"cell": {"a": 4.619, "c": 9.177}, "sites": [["Pt", "2a", 0, 0, 0], ["Ga", "2a", 0, 0, 0.3332], ["Ta", "2a", 0, 0, 0.6669], ["O", "4c", 0.1928, 0.1928, 0.169], ["O", "4c", 0.1939, 0.1939, 0.5015], ["O", "4c", 0.1982, 0.1982, 0.829]], "relaxed_in": "r²SCAN", "starting_structure": "a calculated one from the Alexandria database"}, "ground_state": {"method": "r²SCAN", "program": "dft", "energy_above_hull_meV_per_atom": 27, "magnetic_order": "none"}, "notes_on_the_results": {"notes": ["In 10²¹ V/m², Vzz comes out as +5.35 (asymmetry 0.74) at Pt. That isn't given as a value, since it's what is left of large parts that cancel, on which our codes have disagreed.", "By Löwdin's projections, Ga's p orbital along the axis of Vzz holds 0.42 electrons, and the two across it 0.44 each on average. These counts move charge from anions to cations, so they compare only between sites with like neighbours, and to about 0.03 electron. In our tests an imbalance of under 0.2 electron followed the gradient poorly.", "Where the asymmetry is near 1, Vzz's sign and axis say little."]}, "run_times": {"this_property": ["r²SCAN single point with electric field gradients (18 atoms, 192 k-points): 21 s on 4 vCPUs (AMD EPYC).", "r²SCAN single point (18 atoms, 192 k-points): 29 s on 4 vCPUs (AMD EPYC).", "Together these used 3.3 vCPU-minutes."]}}